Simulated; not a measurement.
{"formula": "Mo2Rh", "space_group": "I4/mmm", "property": "relaxed structure and formation energy", "method": {"name": "r²SCAN", "program": "dft", "known_error": "On alloys and other crystals with few anions or none in our tests, it missed measured formation enthalpies by 0.05 eV per atom and volumes by 1.5% on average. Its competing phases and elements may have used any of our builds. Put on one zero, their energies agreed within 0.13 meV per atom in nine of ten, but about one magnetic run in fifty ended in another state."}, "notes": ["A learned potential took the relaxation's first steps, and DFT finished it. No distortion of lower symmetry was looked for, except any that an order of spins or orbitals brings, so the crystal may be unstable against one.", "The hull is built from a list of measured and predicted phases of these elements, in the same method. Most of those were relaxed by a learned potential and then loosely by DFT, which in a few left the potential's cell as it was.", "In our tests the cohesive energies of 22 transition metals missed by 0.4 eV per atom on average, and a compound carries its elements' errors in proportion.", "The states at the Fermi level are averaged over about 0.1 eV.", "The formation energy is relative to bcc Mo and fcc Rh."], "values": {"formation_energy_eV_per_atom": -0.045, "energy_above_hull_meV_per_atom": 83, "cohesive_energy_eV_per_atom": 5.61, "band_gap_eV": 0.0, "states_at_fermi_level_per_eV_per_atom": 0.42, "unenhanced_sommerfeld_coefficient_mJ_per_K2_per_mol_of_atoms": 0.98, "density_g_per_cm3": 10.91, "volume_Å3_per_atom": 14.96, "magnetic_order": "none", "dimensions_of_bonding": 3, "is_polar": false, "nearest_neighbours_Å": {"Mo–Mo": 2.7, "Rh–Rh": 2.7}, "neighbours": {"Mo": "8 Mo (4 at 2.70 and 4 at 2.95 Å) and 4 Rh at 2.73 Å [cuboctahedron]", "Rh": "4 Rh at 2.70 Å and 8 Mo at 2.73 Å [cuboctahedron]"}, "lowest_mixture_of_other_formulas": [{"formula": "MoRh2", "space_group": "Pnma", "share_of_atoms": 0.5, "formation_energy_eV_per_atom": -0.256, "structure_is_from": "Alexandria"}, {"formula": "Mo", "share_of_atoms": 0.5}], "energy_above_that_mixture_meV_per_atom": 83}, "structure": {"cell": {"a": 2.701, "c": 12.309}, "sites": [["Mo", "4e", 0, 0, 0.3413], ["Rh", "2a", 0, 0, 0]], "relaxed_in": "r²SCAN", "before_relaxation": {"source": "a calculated one from the Alexandria database", "space_group": "I4/mmm", "cell": {"a": 2.72, "c": 12.376}, "sites": [["Mo", "4e", 0, 0, 0.3406], ["Rh", "2a", 0, 0, 0]]}}, "notes_on_the_results": {"notes": ["No other structure of this formula was found to lie lower.", "No lower state came from starting with parallel spins."]}, "run_times": {"relaxation_and_ground_state": ["The learned potential PET-MAD, first guess at the structure, which DFT may not use (3 atoms): 15 s on 4 vCPUs (AMD EPYC).", "r²SCAN single point, 4 runs (3 atoms): from 6 s (675 k-points, light settings) to 11 s (675 k-points, spin-polarised, light settings) on 4 vCPUs (Intel Xeon), summing to 36 s.", "r²SCAN relaxation (3 atoms, 800 k-points, 6 steps): 15 s on 4 vCPUs (Intel Xeon).", "r²SCAN relaxation (3 atoms, 4,608 k-points, 4 steps): 7 s on 16 vCPUs (AMD EPYC).", "r²SCAN single point with band energies (3 atoms, 1,125 k-points, bands at 387 k-points): 14 s on 4 vCPUs (Intel Xeon).", "Together these used 7.2 vCPU-minutes."]}}